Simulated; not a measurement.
{"material": "amorphous Si₇₄B₂₁Zr₅ oxide", "nominal_atomic_percent": {"B": 7.25, "O": 65.46, "Si": 25.56, "Zr": 1.73}, "how_its_cells_were_made": "The learned potential PET-MAD-S 1.6 cooled 6 melts of about 101 atoms (starting temperature 4400 to 4500 K) at 120 K/ps, with its pressure corrected to DFT's, to 45% of their starting temperature, and then to 300 K in a few ps. VASP, in r²SCAN+rVV10 without spin, then relaxed each glass's atoms and volume at 0 K. Springs kept the hot anions from pairing. So fast a quench leaves more disorder than a real glass has, and the composition may really crystallise or unmix.", "cell": "Number 3 of 6. One cell's values scatter about the glass's.", "atoms_in_the_cell": {"B": 8, "O": 66, "Si": 26, "Zr": 1}, "structure": {"method": "A learned potential's quench, last relaxed in r²SCAN+rVV10 by our DFT code.", "cubic_cell_side_angstrom": 11.056, "positions_angstrom": {"B": [[5.37, 6.77, 2.89], [4.92, 9.78, 5.61], [7.44, 7.59, 10.43], [4.82, 9.64, 9.71], [7.8, 6.73, 5.92], [2.49, 4.2, 1.66], [2.0, 6.45, 5.48], [0.35, 6.89, 8.92]], "O": [[7.8, 3.09, 6.89], [4.14, 6.23, 11.03], [5.56, 2.03, 6.0], [1.57, 0.88, 3.21], [4.13, 10.6, 10.4], [9.86, 4.6, 6.35], [2.08, 0.03, 5.88], [3.72, 2.9, 9.96], [5.98, 3.7, 4.07], [6.52, 1.13, 3.68], [8.64, 7.32, 9.82], [3.39, 1.45, 7.76], [9.96, 5.98, 3.94], [0.21, 9.52, 6.87], [9.63, 9.93, 0.7], [4.88, 10.49, 1.84], [8.75, 4.85, 8.72], [3.84, 4.35, 1.74], [5.63, 1.5, 0.08], [1.7, 4.97, 0.88], [4.98, 4.76, 6.25], [4.35, 9.99, 4.39], [2.71, 9.08, 2.63], [4.01, 1.94, 3.77], [2.26, 10.23, 8.34], [6.99, 0.7, 7.64], [0.58, 7.54, 2.54], [5.8, 4.12, 11.02], [10.46, 1.13, 10.49], [5.03, 6.24, 4.1], [8.26, 7.86, 5.29], [6.06, 9.05, 5.7], [7.36, 8.47, 0.4], [10.78, 3.5, 4.2], [9.09, 1.08, 3.02], [9.05, 7.86, 2.29], [5.9, 5.95, 1.91], [1.06, 5.48, 5.34], [9.98, 2.66, 8.34], [2.88, 4.01, 7.71], [10.76, 3.66, 10.75], [0.58, 9.56, 4.25], [2.91, 6.36, 6.48], [8.14, 10.51, 4.92], [10.36, 6.85, 8.03], [1.33, 2.35, 9.13], [8.04, 9.47, 7.39], [10.7, 0.67, 5.39], [6.37, 6.94, 9.92], [7.79, 6.71, 7.29], [0.43, 6.05, 9.98], [1.31, 7.83, 8.7], [4.39, 10.29, 6.76], [4.22, 8.43, 9.56], [7.6, 10.08, 2.41], [10.26, 5.72, 1.29], [5.15, 8.07, 2.62], [10.93, 9.83, 9.47], [6.06, 9.85, 9.2], [3.29, 1.32, 1.24], [8.44, 10.79, 9.62], [4.47, 5.99, 8.48], [2.14, 7.53, 4.67], [7.29, 5.68, 5.22], [1.97, 3.2, 2.44], [5.95, 2.8, 8.69]], "Si": [[5.83, 5.08, 4.91], [7.84, 0.19, 3.5], [4.77, 6.93, 9.73], [10.88, 2.46, 9.68], [2.79, 1.8, 2.71], [5.51, 2.18, 4.38], [0.24, 5.1, 0.2], [4.28, 9.4, 2.87], [4.95, 5.16, 0.88], [7.66, 9.27, 5.83], [5.33, 2.81, 10.19], [10.21, 6.76, 2.54], [9.88, 10.68, 10.34], [3.8, 5.26, 7.23], [6.53, 2.18, 7.3], [9.11, 3.78, 7.55], [8.44, 9.09, 1.45], [8.84, 6.45, 8.47], [7.37, 10.46, 8.48], [1.5, 8.45, 3.5], [3.03, 11.05, 7.18], [0.61, 10.45, 5.61], [10.66, 4.91, 4.96], [0.9, 9.35, 8.34], [4.5, 0.45, 0.63], [2.82, 2.69, 8.63]], "Zr": [[10.85, 1.64, 3.71]]}}, "density": {"method": "The volume that VASP's r²SCAN+rVV10 gave after the learned potential's quench.", "known_error": "It was 4% from the measured density (root mean square) in 45 oxide glasses and dense films.", "g_per_cm3": 2.41}, "thermal_conductivity": {"method": "Calculated by the harmonic theory of Allen and Feldman, in r²SCAN+rVV10 without spin, by our plane-wave PAW DFT code. That relaxed the cell's atoms again at its volume, to 0.003 eV/Å, and found its force constants by perturbation theory, at 500 eV and Γ. They were interpolated to 4×4×4 wavevectors, with the long-ranged forces of the Born charges. A mode's diffusivity sums its couplings to the others by the heat flux, and we gave that sum's delta function a Gaussian's standard deviation of 1.6 meV, which is four spacings of the lower half of the modes. The modes have Bose–Einstein statistics, and the structure is frozen at every temperature. Anharmonicity, the long free paths of sound waves, any electrons' heat and a film's interfaces are left out.", "known_error": "It usually reads low, and it failed its check on films. For about 55 bulk oxide glasses at room temperature, it gave a median 0.8 of the measured value, and 0.65 to 1.1 for eight in ten. About a quarter of those were measured as diffusivities, which we multiplied by our own heat capacities. For 19 oxide and nitride films the median was 0.8 too, but that range was 0.5 to 1.6, and it predicted the changes between one laboratory's films no better than assuming none. In–Zn and In–Ga–Zn oxides read 0.45 to 0.75, and no oxide of Hf or Zr could be checked. Other temperatures are nearly unchecked, and the cold values can be much lower still, as Si₃N₄'s was at 100 K.", "at_300_k_w_per_m_k": 0.956, "along_x_y_and_z_at_300_k_w_per_m_k": [0.781, 1.13, 0.952], "by_temperature_w_per_m_k": {"100 K": 0.492, "150 K": 0.672, "200 K": 0.797, "250 K": 0.888, "300 K": 0.956, "400 K": 1.05, "500 K": 1.11, "600 K": 1.15}}, "dielectric_response": {"method": "Perturbation theory in r²SCAN+rVV10 by our DFT code, on a shifted 2×2×2 mesh, with the ions' part from the harmonic modes at Γ. One soft mode can dominate that part in a cell.", "known_error": "These weren't themselves checked against measurements. In 356 oxide cells both constants were a median 2% above those of a method in VASP, whose static constant erred by about 25% against measured oxides. That one was 1.6 to 1.8 times too high for five of nine films with much La or Zr, and only 0.4 to 0.6 of the four highest measured constants, those of Nb₂O₅, SrTa₂O₆, LaLuO₃ and a bismuth borate.", "electronic_dielectric_constant": 2.31, "static_dielectric_constant": 4.33, "mean_born_charges_e": {"B": 2.27, "O": -1.65, "Si": 3.34, "Zr": 4.01}}, "run_times": ["r²SCAN+rVV10 relaxation, perturbation theory with a field and Allen–Feldman sums in our DFT code (101 atoms): 709 s on 16 vCPUs (AMD EPYC)."]}